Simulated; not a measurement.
{"formula": "UFeGeN", "space_group": "P4/nmm", "property": "optical response and colour of a metal", "method": {"name": "r²SCAN", "program": "dft", "known_error": "In our tests on 21 metals, its reflectance near 633 nm missed the measured one by 4 percentage points in the median, but by 19 to 28 in copper, TiN and AuAl₂, and in an earlier test by 38 in VN."}, "notes": ["The spectrum is that of independent particles, without local fields or spin–orbit coupling. The free electrons' damping isn't calculated, but taken as 0.1 eV. The transitions between bands are smeared by 0.1 eV, and their lifetimes, which would smooth peaks and dips, are left out.", "A reflectance is a flat surface's at normal incidence, and the colour is that of its mirror reflection in daylight. They and ε are means over polarisations. The film is free-standing and has that mean ε, and the sunlight is AM1.5G. The sphere is far smaller than the wavelength, and a value for a range is a mean over photon energy.", "These are the figures of the magnetic order that is given, and can change much with that order. The plasma energy and colour can be far off if the moments are false. Correlation, which makes the electrons of a narrow f band heavier, is left out, so the real plasma energies are probably lower. r²SCAN misplaces the f levels of uranium, so the transitions from or to them are unreliable.", "The lowest plasmon is taken as the first energy at which ε₁ rises through zero with an ε₂ under 2, or under 5 if that zero is sharp. The strongest peak of energy loss can lie far higher. Over 8 eV ε₁ often grazes zero, so the plasmon can be many eV wide, and another zero could have counted. Its energy hasn't been tested against measurement.", "The remaining notes are on the crystal's structure and ground state.", "A partly filled 5f shell has several states in r²SCAN, and a calculation can end in one that is up to 0.1 eV per atom above the lowest, with another gap and another ranking of the magnetic orders. In our tests, r²SCAN's volumes for metals with moments on uranium ran from 4% too small to 7% too large. In our tests against measurement, r²SCAN bound U₂N₃ too strongly, by 0.12 to 0.15 eV per atom, though it had UN's formation energy right.", "DFT can miss strong correlation in the 5f bands of uranium, so the real states at the Fermi level may be quite different.", "r²SCAN can give a metal moments that are too large, or that the real one lacks, and can choose the wrong order."], "caution": "The crystal's structure or ground state is in some doubt; see the notes after the results.", "structure": {"origin_choice": 2, "cell": {"a": 3.834, "c": 8.519}, "sites": [["U", "2c", 0.25, 0.25, 0.3627], ["Fe", "2a", 0.75, 0.25, 0], ["Ge", "2c", 0.25, 0.25, 0.8204], ["N", "2b", 0.75, 0.25, 0.5]], "relaxed_in": "r²SCAN", "starting_structure": "a calculated one from the Alexandria database"}, "values": {"unscreened_plasma_energy_of_free_electrons_eV": 2.8, "least_unscreened_plasma_energy_over_polarisations_eV": 2.25, "polarisation_of_plasmon_and_onset": "across c", "lowest_plasmon_eV": 17.2, "interband_onset_eV": null, "reflectance_percent": {"450 nm": 45, "550 nm": 45, "633 nm": 43, "650 nm": 43}, "permittivity_at_633_nm": {"ε1": 6.3, "ε2": 15}, "interband_ε2": {"0.5 eV": 34, "0.75 eV": 36, "1 eV": 29, "1.25 eV": 25, "1.5 eV": 18, "2 eV": 15, "3 eV": 14, "5 eV": 7.4}, "colour_CIELAB": {"L*": 73, "a*": 0, "b*": 0, "C*": 0}, "sunlight_absorbed_by_an_opaque_piece_percent": 50, "daylight_through_a_10_nm_film_percent": 29, "width_of_hyperbolic_range_eV": 0.0, "absorption_of_a_small_sphere_in_water_um2_per_um3": {"400 to 700 nm": 14, "700 to 1350 nm": 6.3}, "mean_interband_ε2_from_800_to_2500_nm": 28}, "ground_state": {"method": "r²SCAN", "program": "dft", "energy_above_hull_meV_per_atom": 14, "magnetic_order": "ferromagnetic"}, "notes_on_the_results": {"notes": ["The free electrons' plasma energy is 2.80 eV (3.0 across c and 2.2 along c). The plasmon is given for light polarised across c, where the crystal conducts best. That polarisation's ε₁ first rises through zero at 0.54 eV, but with an ε₂ of 38 that is too damped to count as a plasmon. The lowest zero that is sharp, or has little loss, is the plasmon at 17.20 eV.", "Up to 8 eV, the mean ε₂ of the transitions between bands has a local peak of 7.3 at 6.4 eV. For light polarised across c, the ε₂ of the transitions between bands is already over 1 at 0.3 eV, the lowest energy that is looked at, so no onset is given. A clear window, in which it stays under 1 just above the plasmon, is looked for only where the plasmon lies under 5 eV.", "The absorption of a small sphere of it in water has no strong, clear peak between 0.5 and 5 eV, but rises to 55 μm² per μm³ by 5 eV. The sphere's plasmon needs ε₁ near −3.5 and a small ε₂.", "From 6.45 eV to 7.61 eV, ε₁ is negative for one polarisation and positive for another, and that is the widest of several such stretches. But to count as hyperbolic it has to be larger in size than ε₂ in both, and no such range is 0.05 eV wide. Within that stretch it comes nearest at 7.22 eV, where ε is 0.97 + 6.2i across c and −0.98 + 6.0i along c.", "The remaining notes are on the crystal's structure and ground state.", "The ground state's moments on uranium are the spins alone, without the orbital moments that spin–orbit coupling brings. The real moments on uranium, and their order, may be quite different, and in many such metals they vanish."]}, "run_times": {"this_property": ["r²SCAN single point with independent-particle optics (8 atoms, 648 k-points, 73 empty bands, k·p interpolation between the k-points, spin-polarised): 20 min on 16 vCPUs (Intel Xeon)."]}}